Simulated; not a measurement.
{"formula": "LaOF", "space_group": "P4/nmm", "property": "Seebeck coefficient against doping and temperature", "of": {"carriers": "holes"}, "method": {"name": "Boltzmann equation at a constant relaxation time, on r²SCAN's bands with spin–orbit coupling", "program": "The DFT code and BoltzTraP2 26.3.1"}, "notes": ["BoltzTraP2 interpolated the bands from 186 k-points that symmetry leaves distinct, and misses further points near the edges by about 1 meV.", "Each mass is that of one parabolic band with as many holes and the same conductivity or Seebeck coefficient.", "The values without an axis are for grains of all orientations side by side.", "While one sign of carrier conducts, the coefficient depends on how the relaxation time changes with energy, and not on its length. The second set of values has scattering in proportion to the density of states, which in doped crystals missed measurements by more, nearly always falling short, and sometimes had the wrong sign.", "Doping only moves the Fermi level in the static crystal's bands, which is crude at 10²¹ per cm³. Phonon drag and polarons are left out, and whether the crystal can be so doped or so heated isn't calculated.", "The remaining notes are on the crystal's structure and ground state.", "The gap in r²SCAN is typically 20 to 30% too narrow, by our tests."], "caution": "Some of these results are doubtful; see the notes after them.", "values": {"net_doping_per_cm3": [1e+18, 1e+19, 1e+20, 1e+21], "seebeck_coefficient_microvolt_per_K": {"300 K": [764, 566, 368, 180], "600 K": [832, 634, 435, 238], "900 K": [862, 664, 466, 267]}, "seebeck_coefficient_with_scattering_by_density_of_states_microvolt_per_K": {"300 K": [708, 510, 314, 142], "600 K": [800, 602, 404, 212], "900 K": [848, 650, 452, 256]}, "seebeck_coefficient_by_axis_microvolt_per_K": {"a": {"300 K": [767, 568, 371, 183], "600 K": [833, 635, 436, 239], "900 K": [863, 664, 466, 267]}, "c": {"300 K": [715, 516, 319, 132], "600 K": [802, 604, 406, 215], "900 K": [848, 650, 452, 256]}}, "conductivity_over_relaxation_time_1e18_per_ohm_m_s": {"300 K": [0.011, 0.11, 1.1, 11], "600 K": [0.0096, 0.096, 0.96, 9.3], "900 K": [0.0082, 0.082, 0.82, 8.0]}, "conductivity_over_relaxation_time_by_axis_1e18_per_ohm_m_s": {"a": {"300 K": [0.016, 0.16, 1.6, 15], "600 K": [0.014, 0.14, 1.4, 13], "900 K": [0.012, 0.12, 1.2, 12]}, "c": {"300 K": [0.0018, 0.018, 0.18, 1.4], "600 K": [0.0011, 0.011, 0.11, 0.99], "900 K": [0.00086, 0.0086, 0.086, 0.81]}}, "fermi_level_below_the_valence_band_top_eV": {"300 K": [-0.16, -0.1, -0.04, 0.03], "600 K": [-0.39, -0.27, -0.15, -0.02], "900 K": [-0.62, -0.45, -0.27, -0.08]}, "conductivity_mass_in_electron_masses": {"300 K": [2.5, 2.5, 2.6, 2.6], "600 K": [2.9, 2.9, 3.0, 3.0], "900 K": [3.4, 3.4, 3.4, 3.5]}, "seebeck_mass_in_electron_masses": {"300 K": [8.1, 8.1, 8.1, 8.1], "600 K": [6.9, 6.9, 6.9, 6.6], "900 K": [5.8, 5.8, 5.8, 5.6]}, "highest_power_factor_over_relaxation_time_1e10_W_per_m_K2_s": {"300 K": 35, "600 K": 53, "900 K": 57}, "doping_at_that_power_factor_per_cm3": {"300 K": 1e+21, "600 K": 1e+21, "900 K": 1e+21}, "seebeck_coefficient_at_that_power_factor_microvolt_per_K": {"300 K": 180, "600 K": 238, "900 K": 267}, "gap_of_these_bands_eV": 5.05}, "structure": {"origin_choice": 2, "cell": {"a": 4.076, "c": 5.827}, "sites": [["La", "2c", 0.25, 0.25, 0.2156], ["O", "2a", 0.75, 0.25, 0], ["F", "2b", 0.75, 0.25, 0.5]], "relaxed_in": "r²SCAN", "starting_structure": "a calculated one from the Materials Project"}, "ground_state": {"method": "r²SCAN", "program": "dft", "energy_above_hull_meV_per_atom": 0, "magnetic_order": "none"}, "notes_on_the_results": {"notes": ["The bands have a gap of 5.05 eV, against a gap of 5.05 eV without spin–orbit coupling. r²SCAN puts empty f bands too low and filled ones too high, so these results would be unreliable if the narrow f bands of La lay near a band edge, which this calculation doesn't tell.", "Within 0.3 eV of their top, the valence bands have maxima at a point near k = (0.27, 0.27, 0.5) (4 valleys), at Z (one valley, 0.26 eV lower) and at a point near k = (0.5, 0.35, 0) (4 valleys, 0.30 eV lower). Here k is in the reciprocal axes of the conventional cell. Valleys with a barrier of under 15 meV between them count as one.", "The highest power factor is sought among the dopings of 10¹⁷ to 10²¹ per cm³ that give the coefficient the carriers' own sign, and leave the Fermi level within 0.5 eV of the gap. At 300, 600 and 900 K it is still rising at one of those limits."], "on_the_method": {"known_error": "In our only tests with gaps over 1 eV in r²SCAN, on three oxides and TiCoSb, whose gaps reach 2.2 eV, it fell short of all 14 measured coefficients, typically by a third."}}, "run_times": {"this_property": ["r²SCAN+SOC single point with band energies, 2 runs (6 atoms, 96 k-points): 9 s (bands at 9 k-points) and 14 s (bands at 50 k-points) on 4 vCPUs (AMD EPYC).", "r²SCAN+SOC single point with band energies (6 atoms, 96 k-points, bands at 163 k-points): 9 s on 16 vCPUs (AMD EPYC).", "BoltzTraP2, band interpolation and Boltzmann transport (6 atoms, 12 bands, 186 irreducible k-points): 12 s on 4 vCPUs (AMD EPYC).", "BoltzTraP2, band interpolation and search for valleys (6 atoms, 12 bands, 186 irreducible k-points): 4 s on 4 vCPUs (AMD EPYC).", "Together these used 5.0 vCPU-minutes."]}}